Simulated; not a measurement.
{"material": "amorphous ZrO₂", "defect": "electrons trapped by the film itself, singly and as a closed-shell pair", "method": "These results are calculated by density functional theory, in the hybrid HSE06 unless a key names another functional. The film is modelled by 6 periodic cells, with no surface, which were chosen from 12 for a low energy and a wide gap. First the learned potential PET-MAD-S 1.6 quenched them from the melt at about 70 K/ps, with springs to keep hot anions from pairing. r²SCAN then aged each by keeping whichever of over 100 local disturbances lowered it, and r²SCAN+rVV10 relaxed it to zero stress. Plain r²SCAN then relaxed its atoms once more. Each site is one cell, with the deepest trap that was found in it at each charge. A pair can lie elsewhere than a single carrier, or switch several bonds, so U needn't be one trap's. Our plane-wave PAW DFT code relaxed each charge at fixed volume and spin, first in r²SCAN (500 eV) from distorted starts and from the neighbouring charges' structures, and then in HSE06 (450 eV) from the best of those, at Γ. Spin–orbit coupling and zero-point motion are left out. Charged cells have Kumagai and Oba's correction, and vertical levels that of Gake et al., both in our own code, with the film's dielectric constants from perturbation theory in r²SCAN, at Γ in one to three of its cells.", "known_error": "In our tests, mostly on vacancies, H and main-group guests in oxides and nitrides, a site's thermodynamic level in HSE06 moved by 0.05 eV in VASP at the same structures (root mean square), by 0.2 in a cell four times as large, and by 0.2 with 60% more starts, which moved a mean of six sites by 0.1. Most hardly moved, and a few by 1 eV or more. Those starts moved HSE06's vertical levels by 0.4 eV, and formation energies in both HSE06 and r²SCAN by 0.2, apart from two sites in Si₃N₄. Where we compared them, HSE06's gaps of such cells lay from about 1.5 eV under measured ones (SiO₂ and AlN) to about 1 over (Nb₂O₅), so whether a level near an edge is in a real film's gap isn't settled.", "check_against_measurements": "In HSE06, eleven vertical levels in amorphous oxides were 0.9 eV from measured absorption, photoemission and detrapping energies (root mean square), which misses our bar of 0.6, though an absorption also has the attraction that these leave out. The error in a change was 1.2 eV, against 2.1 for predicting none. HSE06's thermodynamic levels in two silicate glasses failed against redox potentials in melts: under 80% of pairs were in order, and changes were worse than predicting none. A melt compensates each charge and these cells don't, and the errors follow the defect's charge, by about 1 eV for each unit.", "definitions": "A level is the Fermi level at which two relaxed charges are equal in energy, whatever barrier lies between them. A vertical level keeps the atoms of its first charge, and has no attraction between electron and hole. Each method's edges are its own highest filled and lowest empty levels of the same cell with nothing added. They can be tail states, and they and the film's own traps can lie on the miscoordinated atoms that a fast quench leaves. U is the level at which a charge gains an electron less that at which it loses one. A carrier counts as spread if under about half of it lies in a sphere of 15 atoms' volume. So small a cell can't hold a shallow, hydrogen-like state. A state with no unpaired electron is spin-restricted. Each method has its own state of each charge, which is the lowest that it found, except that one with a spread carrier has to be 0.7 eV lower to count. Charges that weren't tried can be lower, as the film itself can trap further carriers. A bond is any contact within 0.45 Å of the covalent radii's sum that no third atom bridges at over 80°.", "charges_tried": ["0", "−1", "−2"], "sites": 6, "levels": [{"charges": "0/−1", "above_valence_edge_in_hse06_ev": {"mean": 4.61, "standard_deviation": 0.12, "sites": 6}, "below_conduction_edge_in_hse06_ev": {"mean": 0.6, "standard_deviation": 0.07, "sites": 6}, "above_valence_edge_by_site_in_hse06_ev": [4.69, 4.64, 4.53, 4.42, 4.76, 4.59], "above_valence_edge_in_r2scan_ev": {"mean": 3.77, "standard_deviation": 0.11, "sites": 6}}, {"charges": "−1/−2", "above_valence_edge_in_hse06_ev": {"mean": 4.75, "standard_deviation": 0.1, "sites": 6}, "below_conduction_edge_in_hse06_ev": {"mean": 0.46, "standard_deviation": 0.17, "sites": 6}, "above_valence_edge_by_site_in_hse06_ev": [4.75, 4.77, 4.75, 4.78, 4.86, 4.56], "above_valence_edge_in_r2scan_ev": {"mean": 3.96, "standard_deviation": 0.08, "sites": 6}}, {"charges": "0/−2", "above_valence_edge_in_hse06_ev": {"mean": 4.68, "standard_deviation": 0.09, "sites": 6}, "below_conduction_edge_in_hse06_ev": {"mean": 0.53, "standard_deviation": 0.11, "sites": 6}, "above_valence_edge_by_site_in_hse06_ev": [4.72, 4.7, 4.64, 4.6, 4.81, 4.58], "above_valence_edge_in_r2scan_ev": {"mean": 3.86, "standard_deviation": 0.09, "sites": 6}}], "vertical_levels": [{"from_charge": "−1", "to_charge": "0", "above_valence_edge_in_hse06_ev": {"mean": 3.44, "standard_deviation": 0.1, "sites": 6}, "below_conduction_edge_in_hse06_ev": {"mean": 1.76, "standard_deviation": 0.11, "sites": 6}, "above_valence_edge_by_site_in_hse06_ev": [3.45, 3.44, 3.38, 3.34, 3.63, 3.41]}, {"from_charge": "−1", "to_charge": "−2", "above_valence_edge_in_hse06_ev": {"mean": 5.5, "standard_deviation": 0.02, "sites": 3}, "below_conduction_edge_in_hse06_ev": {"mean": -0.21, "standard_deviation": 0.04, "sites": 3}, "above_valence_edge_by_site_in_hse06_ev": [5.51, 5.52, null, null, null, 5.47], "notes_on_hse06": ["At 3 of the 6 sites it lies within the conduction band.", "At 3 of the 6 sites there is no value, as a carrier lay away from the defect, the orbital nearest the gap wasn't the defect's, the changed state wasn't found on it, or a calculation failed. The mean leaves such sites out."]}, {"from_charge": "−2", "to_charge": "−1", "above_valence_edge_in_hse06_ev": {"mean": 3.8, "standard_deviation": 0.22, "sites": 6}, "below_conduction_edge_in_hse06_ev": {"mean": 1.41, "standard_deviation": 0.3, "sites": 6}, "above_valence_edge_by_site_in_hse06_ev": [3.86, 3.94, 3.87, 4.04, 3.64, 3.44]}], "u_by_charge_in_hse06_ev": {"−1": {"mean": 0.14, "standard_deviation": 0.14, "sites": 6}}, "states_in_hse06": [{"charge": "0", "sites_where_it_is_the_lowest_of_the_charges_tried_somewhere_in_the_gap": 6, "sites_by_unpaired_electrons": {"0": 6}}, {"charge": "−1", "sites_by_where_its_carriers_lie": {"bound": 6}, "sites_where_it_is_the_lowest_of_the_charges_tried_somewhere_in_the_gap": 5, "sites_by_unpaired_electrons": {"1": 6}, "sites_by_element_with_most_spin": {"Zr": 6}}, {"charge": "−2", "sites_by_where_its_carriers_lie": {"bound": 6}, "sites_where_it_is_the_lowest_of_the_charges_tried_somewhere_in_the_gap": 6, "sites_by_unpaired_electrons": {"0": 6}}], "film": {"cells": 6, "atoms_in_a_cell": {"O": 72, "Zr": 36}, "atoms_of_all_its_cells_by_number_of_bonds_in_r2scan": {"O": {"2": 12, "3": 262, "4": 156, "5": 2}, "Zr": {"5": 6, "6": 79, "7": 109, "8": 21, "9": 1}}, "density_in_r2scan_rvv10_g_per_cm3": 5.51, "static_dielectric_constant_in_r2scan": 21.55, "electronic_dielectric_constant_in_r2scan": 4.72, "gap_in_hse06_ev": 5.21, "gap_in_r2scan_ev": 4.05}, "run_times": ["a batch of r²SCAN relaxations in our DFT code, 53 runs (108 atoms): 8 to 450 s each on 16 vCPUs (AMD EPYC).", "a batch of HSE06 relaxations in our DFT code, 27 runs (108 atoms): 42 to 1,234 s each on 16 vCPUs (AMD EPYC).", "a batch of HSE06 single points in our DFT code, 6 runs (108 atoms): 101 to 152 s each on 16 vCPUs (AMD EPYC)."]}